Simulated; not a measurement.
{"formula": "CaCO3", "space_group": "R-3c", "property": "the elastic constants, and the bulk, shear and Young's moduli", "method": {"name": "small strains, starting from the crystal as relaxed in LDA", "program": "our DFT code", "run_in": "LDA", "as_run": ["Our DFT code strained the relaxed crystal, in LDA."], "by_quantity": ["bulk modulus: LDA, Hill's mean"], "in_general": "The cell is strained slightly along each independent direction, its atoms are relaxed, and the elastic constants are read from the stresses, in the ground state's own method and magnetic order. The moduli are Hill's means for a dense polycrystal at 0 K. They say how a perfect crystal gives at first, and nothing of when it yields or breaks. Our DFT code, VASP or ABINIT gives the forces and stresses, and our own scripts fit the constants to them. Outside our DFT code they also relax the atoms, and they correct VASP's stress for its cutoff."}, "notes": ["Our DFT code strained the relaxed crystal, in LDA."], "caution": "Some of these results are doubtful; see the notes after them.", "values": {"bulk_modulus_in_GPa": 92, "shear_modulus_in_GPa": 34, "Young's_modulus_in_GPa": 91}, "structure": {"cell": {"a": 4.947, "c": 16.427}, "sites": [["Ca", "6b", 0, 0, 0], ["C", "6a", 0, 0, 0.25], ["O", "18e", 0.259, 0, 0.25]], "relaxed_in": "LDA", "starting_structure": "a measured one from the Crystallography Open Database"}, "notes_on_the_results": {"notes": ["Elastic constants in GPa (atoms relaxed under strains of about 1%, x along a and y in the plane of a and b): C₁₁ = 175, C₁₂ = 76.4, C₁₃ = 70.5, C₃₃ = 94.1, C₄₄ = 38.4, C₁₄ = 24.6.", "A polycrystal, by Hill's mean: bulk modulus 92.4 GPa, shear modulus 34.2 GPa, Young's modulus 91.3 GPa, Poisson's ratio 0.34. The crystal is so anisotropic that the mean is only a rough guide, since Reuss's and Voigt's bounds put the shear modulus between 28.0 and 40.4 GPa."]}, "run_times": {"this_calculation": ["Our DFT code, LDA relaxation in a fixed cell for the elastic constants, 5 runs (10 atoms, 196 k-points): from 2 s (1 step) to 14 s (5 steps) on 4 vCPUs (AMD EPYC), summing to 57 s."]}}